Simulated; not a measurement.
{"property": "core-level binding energies and their shifts (XPS)", "surface": "α-cristobalite SiO₂(101) with 4.9 single silanols per nm²", "species": "butanal (butanal), after a reaction on the surface. It has become C4H9O2 (with OH from the slab, bonded to the surface's Si). Within the slab 1 Si–O bond opened.", "structure_from": "r²SCAN+rVV10 in our DFT code relaxed it, after a search with a learned potential. That search was for the whole adsorbate and met this product on the way, so other products may lie lower, and the barrier to it wasn't calculated. In that functional it lies at -0.99 eV from the clean slab and the free adsorbate.", "series": ["Core levels of the products of the adsorption of aldehydes and ketones on α-cristobalite SiO₂(101) with 4.9 single silanols per nm², changing the groups on the carbonyl", "Core levels of the products of the adsorption of butanal on hydroxylated crystalline oxides, changing the oxide", "Core levels of the products of the adsorption of butanal on the metals, nitrides and oxides that meet in selective deposition, changing the surface"], "slab": "The slab was cut from the bulk crystal, with two sheets of tetrahedra. Its lowest layers are held at the bulk's places, and their cut bonds are capped with H. Its top was annealed with the learned potential PET-MAD-S 1.6, and r²SCAN+rVV10 then chose among several forms. Here its cell has 65 O, 32 Si, 24 H and 4 C in all, on 1.63 nm², which makes 0.61 of the added species per nm².", "definition": "A binding energy is the energy that takes one electron out of that atom's core shell, with the other electrons relaxed and the nuclei held, as in the main line of an X-ray photoelectron spectrum (XPS). It counts from the clean face's vacuum level, with the substrate's own lines held where they are on the clean face, as spectra are aligned in practice. A measured spectrum counts from the sample's Fermi level, and so lies several eV lower, so it's the distances between the lines here, the substrate's included, that compare with one. A shift is this line less the other, so that a positive one is a higher binding energy. Its initial-state part is the change in the depth of the shell's Kohn–Sham level without a hole, and its final-state part is the rest, which is negative where the hole is better screened. Satellites, multiplets and vibrations are left out.", "method": "Plane-wave PAW DFT in VASP 6.6.1, in r²SCAN, HSE06 and PBEsol, all on that one structure, with a cutoff of 450 eV, real-space projectors, Gaussian smearing of 0.05 eV, the Γ point, and the Coulomb kernel cut off across the vacuum. The PAW files are O, Si_GW, H and C. Each energy is the difference of two self-consistent total energies, with and without the hole (ΔSCF). The hole is spherical and has no spin, and the rest of the core is frozen. The runs have no spin. The electron leaves the slab. Our own classical correction turns the thin slab, with a hole in every cell, into a thick solid with one hole. It treats the hole as a charge in a layered dielectric (after Komsa and Pasquarello, Phys. Rev. Lett. 110, 095505, 2013), whose permittivity is the slab's own answer to a field in r²SCAN. With a hole the bands' fillings are held, with few or no empty bands, so VASP's warnings of too few bands and of their order are expected. The energy is minimised until a step gains under 3 meV, or for at most 16 steps (twice, if those still gain over 30), in PBEsol from the ground state's orbitals, and then in each other functional from the last one's. That aims at the state which grows out of the ground state, though where the hole pulls an empty level down, electrons can drift into it. Charges are Bader's, from critic2, and count the hole's own. They're only a rough guide to a shift, since a hole makes its atom's basin swell, and the border between two atoms of one element moves easily. So a species' gain of Bader electrons overstates what the hole draws from the slab, most of all where its atom is bonded to the surface. A bond here is a distance within about 0.4 Å of the sum of two covalent radii.", "scale": "The calculation gives only differences, so each functional is made to match one measured line of each element, which no shift depends on: O 1s at 539.9 eV in H2O gas (as given by Ozaki et al., 2016); C 1s at 290.84 eV in CH4 gas (as given by Wang and Chong, 2025); Si 2p3/2 at 107.1 eV in SiH4 gas (our estimate from the 107.3 eV that Ozaki et al., 2016 give for Si 2p, which we take for the doublet's centre).", "known_errors": "Our lab check was on OH, water and small molecules on oxides, half of them on TiO₂. r²SCAN missed 14 measured shifts between two lines of one element in one sample by 0.30 eV on average, or 11% of their mean size (HSE06 by 0.31 eV and PBEsol by 0.29 eV), and by 1.1 at most, and had the right sign in 14 of the 14 of 0.2 eV or more. It missed 4 distances between lines of unlike elements by 0.34 eV on average, or 0.16% (HSE06 by 0.26 eV and PBEsol by 0.53 eV), and by 0.5 at most. That met our own marks. It had no case like this one, with such a species on this sort of substrate, so these values' errors may be larger. On the molecules by which we chose the PAW files, r²SCAN's shifts differed on average from those of all-electron PySCF, whose whole core relaxes, by 0.03 eV for O (2%; 8 molecules; 0.05 eV in the final-state part alone), 0.05 eV for C (1%; 10 molecules; 0.03 eV in the final-state part alone) and 0.18 eV for Si (7%; 6 molecules; 0.11 eV in the final-state part alone). In tests on a few insulators and semiconductors, a line moved by 0.03 eV on average and 0.16 at most with the holes twice as far apart, at the same coverage (21 holes, in PBEsol); by 0.03 eV on average and 0.10 at most with a thicker slab (9 holes, in PBEsol); by 0.01 eV on average and 0.08 at most with a finer k-mesh (15 holes, in PBEsol); by 0.03 eV on average and 0.13 at most with a cutoff of 600 eV and exact projectors (9 holes, in r²SCAN). Between our thin slabs of one compound, the distance of the substrate's own lines from each other varies by up to about 0.4 eV (0.7 in SrTiO₃). No shift of a surface species from a free molecule was checked against measurements, and such a one also has the error of the face's vacuum level. The lines are for this coverage, and include the field of the species in the other cells. In three PBEsol tests outside metals, a quarter of the coverage moved a line by 0.14 to 0.37 eV, or 14 to 27% of the species' change to the vacuum level. A line also depends on its structure: bonds 0.02 Å shorter moved one molecule's Hf 4f by 0.22 eV.", "substrate": {"about": "Its own lines are of a hole on one atom near the clean slab's middle, which is only 4 Å under its outermost atoms, moved by their initial-state shifts to the mean of that element's atoms there.", "binding_energy_eV": {"Si 2p3/2": {"r²SCAN": 108.64, "HSE06": 108.69, "PBEsol": 108.4}, "O 1s": {"r²SCAN": 537.97, "HSE06": 537.95, "PBEsol": 537.94}}, "electronic_permittivity_in_the_slab's_middle_in_r²SCAN": 2.2, "change_of_the_vacuum_level_from_the_clean_face's_in_r²SCAN_eV": -0.14}, "lines": [{"line": "O 1s", "atom": "O1", "which_is": "O in C4H8O, bonded to C, and to Si of the surface", "atoms_like_it_with_itself": 1, "bond_lengths_ang": {"C": [1.42], "surface Si": [1.61]}, "height_over_the_clean_face's_outermost_heavy_atom_ang": -0.5, "binding_energy_eV": {"r²SCAN": 537.78, "HSE06": 537.77, "PBEsol": 537.81}, "shifts": [{"from": "the substrate's own line", "eV": {"r²SCAN": -0.19, "HSE06": -0.19, "PBEsol": -0.13}, "initial-state_part_in_r²SCAN_eV": -0.07, "final-state_part_in_r²SCAN_eV": -0.12}, {"from": "free butanal's O bonded to C", "eV": {"r²SCAN": -0.42, "HSE06": -0.44, "PBEsol": -0.48}, "initial-state_part_in_r²SCAN_eV": 0.65, "final-state_part_in_r²SCAN_eV": -1.07}], "in_r²SCAN": {"bader_charge_without_and_with_the_hole_e": [-1.42, -0.8], "species'_gain_of_bader_electrons_with_the_hole": 0.26, "correction_for_the_hole's_images_already_included_eV": 2.06}}, {"line": "C 1s", "atom": "C2", "which_is": "C in C4H8O, bonded to H, O and C, and to O of the surface", "atoms_like_it_with_itself": 1, "bond_lengths_ang": {"H": [1.1], "O": [1.42], "C": [1.51], "surface O": [1.41]}, "height_over_the_clean_face's_outermost_heavy_atom_ang": 0.9, "binding_energy_eV": {"r²SCAN": 293.62, "HSE06": 293.72, "PBEsol": 293.54}, "shifts": [{"from": "free butanal's C bonded to H, O and C", "eV": {"r²SCAN": -0.04, "HSE06": -0.06, "PBEsol": -0.05}, "initial-state_part_in_r²SCAN_eV": 1.09, "final-state_part_in_r²SCAN_eV": -1.13}], "in_r²SCAN": {"bader_charge_without_and_with_the_hole_e": [1.06, -0.04], "species'_gain_of_bader_electrons_with_the_hole": 0.63, "correction_for_the_hole's_images_already_included_eV": 2.15}}, {"line": "C 1s", "atom": "C3", "which_is": "C in C4H8O, bonded to 2 H and 2 C", "atoms_like_it_with_itself": 2, "bond_lengths_ang": {"H": [1.09, 1.09], "C": [1.52, 1.52]}, "height_over_the_clean_face's_outermost_heavy_atom_ang": 1.7, "binding_energy_eV": {"r²SCAN": 290.14, "HSE06": 290.16, "PBEsol": 290.15}, "shifts": [{"from": "free butanal's C bonded to 2 H and 2 C (the one at 290.87 eV in r²SCAN, 1.52 and 1.52 Å from its heavy neighbours)", "eV": {"r²SCAN": -0.74, "HSE06": -0.74, "PBEsol": -0.79}, "initial-state_part_in_r²SCAN_eV": 0.04, "final-state_part_in_r²SCAN_eV": -0.78}], "in_r²SCAN": {"bader_charge_without_and_with_the_hole_e": [0.09, -1.09], "species'_gain_of_bader_electrons_with_the_hole": 0.09, "range_of_the_like_atoms'_initial-state_shifts_from_this_one_eV": [0.0, 0.2], "correction_for_the_hole's_images_already_included_eV": 2.25}}, {"line": "C 1s", "atom": "C4", "which_is": "C in C4H8O, bonded to 3 H and C", "atoms_like_it_with_itself": 1, "bond_lengths_ang": {"H": [1.09, 1.09, 1.09], "C": [1.52]}, "height_over_the_clean_face's_outermost_heavy_atom_ang": 2.4, "binding_energy_eV": {"r²SCAN": 290.13, "HSE06": 290.14, "PBEsol": 290.12}, "shifts": [{"from": "free butanal's C bonded to 3 H and C", "eV": {"r²SCAN": -0.66, "HSE06": -0.65, "PBEsol": -0.7}, "initial-state_part_in_r²SCAN_eV": -0.03, "final-state_part_in_r²SCAN_eV": -0.63}], "in_r²SCAN": {"bader_charge_without_and_with_the_hole_e": [0.02, -1.09], "species'_gain_of_bader_electrons_with_the_hole": 0.06, "correction_for_the_hole's_images_already_included_eV": 2.31}}, {"line": "Si 2p3/2", "atom": "Si5", "which_is": "surface Si bonded to 3 O, and to O of the species", "atoms_like_it_with_itself": 1, "bond_lengths_ang": {"O": [1.61, 1.62, 1.62], "species O": [1.61]}, "height_over_the_clean_face's_outermost_heavy_atom_ang": -1.9, "binding_energy_eV": {"r²SCAN": 108.43, "HSE06": 108.48, "PBEsol": 108.19}, "shifts": [{"from": "the substrate's own line", "eV": {"r²SCAN": -0.22, "HSE06": -0.21, "PBEsol": -0.21}, "initial-state_part_in_r²SCAN_eV": -0.15, "final-state_part_in_r²SCAN_eV": -0.07}], "in_r²SCAN": {"bader_charge_without_and_with_the_hole_e": [3.23, 3.5], "correction_for_the_hole's_images_already_included_eV": 1.95}}, {"line": "O 1s", "atom": "O6", "which_is": "surface O bonded to H, and to C of the species", "atoms_like_it_with_itself": 1, "bond_lengths_ang": {"H": [0.97], "species C": [1.41]}, "hydrogen_bonds": ["donated to O, 1.99 Å from the H", "accepted from O, 1.94 Å from the H"], "height_over_the_clean_face's_outermost_heavy_atom_ang": 1.3, "binding_energy_eV": {"r²SCAN": 538.49, "HSE06": 538.5, "PBEsol": 538.5}, "shifts": [{"from": "the substrate's own line", "eV": {"r²SCAN": 0.52, "HSE06": 0.54, "PBEsol": 0.56}, "initial-state_part_in_r²SCAN_eV": 0.15, "final-state_part_in_r²SCAN_eV": 0.37}], "in_r²SCAN": {"bader_charge_without_and_with_the_hole_e": [-1.21, -0.76], "correction_for_the_hole's_images_already_included_eV": 2.16}}], "agreement_of_the_functionals": {"shifts_whose_sign_they_agree_on": 6, "shifts_whose_sign_they_disagree_on": 0, "other_shifts_within_0.1_eV_of_zero_in_one_or_more": 1, "their_mean_span": "0.04 eV, or 10% of the shifts' mean size"}, "clean_face's_top_atoms'_binding_energies_in_r²SCAN_eV": ["O bonded to H and Si, 0.3 Å deep: 538.52", "Si bonded to 4 O, 1.4 Å deep: 108.74", "O bonded to 2 Si, 1.3 Å deep: 538.13", "Si bonded to 4 O, 1.8 Å deep: 108.64", "O bonded to 2 Si, 1.9 Å deep: 538.04", "Si bonded to 4 O, 2.3 Å deep: 108.73", "O bonded to 2 Si, 2.9 Å deep: 537.98", "Si bonded to 4 O, 2.9 Å deep: 108.63"], "structure": {"about": "In Å, with z along the outward normal. The atoms with lines are numbered, and the rest of the species and the slab's nearest atoms follow.", "cell_ang": [[12.857, 0.0, 0.0], [-2.052, 12.692, 0.0], [0.0, 0.0, 22.0]], "atoms": ["O1 0.00 0.00 0.00", "C2 0.39 -0.22 1.35", "C3 -1.88 0.58 2.15", "C4 -3.16 0.17 2.88", "Si5 -0.06 -0.84 -1.37", "O6 1.03 0.95 1.79", "C -0.82 -0.51 2.20", "H -3.91 0.96 2.83", "H -2.96 -0.03 3.94", "H -3.59 -0.73 2.44", "H -2.12 0.78 1.11", "H -1.48 1.50 2.58", "H -1.25 -1.46 1.85", "H -0.48 -0.67 3.23", "H 1.10 -1.06 1.37", "H 1.95 0.89 1.48", "O -1.57 -1.29 -1.74", "O 0.55 0.17 -2.49", "O 0.79 -2.21 -1.30", "H 0.23 2.50 0.93", "H -2.56 2.93 0.52", "O -2.90 0.91 -1.41", "O -3.47 2.98 0.18", "H 3.76 -0.80 0.68", "O 3.56 0.13 0.57", "O -0.27 3.26 0.57", "Si 1.31 1.60 -2.39", "Si -3.04 -0.64 -1.82", "Si 0.70 -3.77 -1.75", "O 2.48 1.61 -1.27", "Si -3.70 2.31 -1.29", "O -4.04 -1.44 -0.83", "O 0.28 2.78 -2.01"]}, "run_times": ["the ground state of a slab in VASP, in PBEsol and then r²SCAN and then HSE06, with its answer to a field (125 atoms): 1,963 s on 16 vCPUs (AMD EPYC).", "a core hole of a slab in VASP, in PBEsol and then r²SCAN and then HSE06, 6 runs (125 atoms): 657 to 1,078 s each on 16 vCPUs (AMD EPYC)."]}